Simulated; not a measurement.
{"formula": "MgTeO4", "space_group": "P2/c", "property": "point defect", "of": {"defect": "N on O's site", "site": ["O", "4g", 0.2818, 0.395, 0.0665]}, "method": {"name": "r²SCAN supercell at one k-point, searched from several starting structures in PBEsol, corrected for its size, and set against HSE06's band edges", "program": "VASP 6.6.1, with our DFT code for the band edges and the permittivity, and pydefect 0.10.1 for the correction", "known_error": "Twenty-four acceptors' levels were 0.26 eV from measured ones on average, and mostly too deep; formation energies were 0.5 eV off for Schottky and Frenkel pairs, nearly all in halides, and a like calculation of neutral oxygen vacancies was 0.8 eV off."}, "notes": ["The remaining notes are on the crystal's structure and ground state.", "The gap in r²SCAN is typically 20 to 30% too narrow, by our tests."], "caution": "Some of these results are doubtful; see the notes after them.", "structure": {"cell": {"a": 4.689, "b": 5.599, "c": 5.038, "beta": 93.11}, "sites": [["Mg", "2e", 0, 0.1525, 0.25], ["Te", "2f", 0.5, 0.6662, 0.25], ["O", "4g", 0.24, 0.1229, 0.5949], ["O", "4g", 0.2818, 0.395, 0.0665]], "relaxed_in": "r²SCAN", "starting_structure": "a calculated one from the Materials Project"}, "values": {"host_band_gap_eV": 3.62, "stable_charges": [0, -1], "further_charges_may_be_stable": true, "transition_levels": [{"charges": "0/-1", "above_valence_band_eV": 2.4, "below_conduction_band_eV": 1.22}], "formation_energy_with_fermi_level_at_valence_band_top_eV": {"0": 4.3, "-1": 6.7}, "formation_energy_with_fermi_level_in_mid_gap_eV": 4.3, "growth_for_these_energies": {"chemical_potentials_from_elements_at_0_K_eV": {"N": -1.03, "O": -0.98}, "in_equilibrium_with": ["N₂ gas at 1000 K and 1 bar", "solid Mg₃TeO₆ from the Materials Project", "solid Mg₂Te₃O₈ from the Materials Project"]}, "unpaired_electrons": {"0": 1, "-1": 0}, "capture_of_a_carrier": {"charge_before": -1, "captures": "hole", "zero_phonon_line_eV": 2.4, "relaxation_energy_eV": 1.09, "mean_phonon_energy_meV": 60, "huang_rhys_factor": 18.0, "classical_barrier_to_nonradiative_capture_eV": 0.39, "emission_peak_if_radiative_eV": 1.31, "emission_width_at_300_K_eV": 0.66}}, "ground_state": {"method": "r²SCAN", "program": "our DFT code", "energy_above_hull_meV_per_atom": 0, "magnetic_order": "none"}, "notes_on_the_results": {"notes": ["Charges from +1 to −1 were calculated, in a supercell of 96 atoms whose images lie 10.9 Å apart. There, at one mean-value k-point, away from Γ, VASP relaxed ten defect structures with PBEsol, and then, with r²SCAN, the best at each charge that the defect held. A relaxation stops, often at its first step in the second functional, once it is predicted to gain under 4 meV more in the first or 8 meV in the second, and that gain is counted. One that runs out of steps may have up to 50 meV left. The size correction (after Kumagai and Oba) uses a static permittivity of 8.5 to 11.0 by axis. Of two sites it is on the one that is lowest at a charge of −1, by 1.14 eV in PBEsol. Its other charges were started only there, and on another site its levels may differ.", "Aligned by the mean electrostatic potential, HSE06's valence-band top lies 0.88 eV below r²SCAN's, and its conduction-band bottom 0.30 eV above r²SCAN's, whose gap is 2.43 eV with the supercell's settings. These values leave out spin–orbit coupling, which hardly changes the ground state's gap. Unless it is said below, a deep level stays put while those edges move, so its depth changes by that edge's shift.", "At a charge of −1, it has 2 Te at 1.94 to 1.97 Å and 1 Mg at 2.10 Å, where O had 2 Te at 1.97 to 2.03 Å and 1 Mg at 2.14 Å. At a charge of 0, with one unpaired electron and 75% of the atoms' spin on one N, it has 2 Te at 2.04 Å and 1 Mg at 2.15 Å, where O had 2 Te at 1.97 to 2.03 Å and 1 Mg at 2.14 Å. At a charge of +1, it has 2 Te at 2.06 Å and 1 Mg at 2.16 Å, where O had 2 Te at 1.97 to 2.03 Å and 1 Mg at 2.14 Å.", "By these energies the crystal can't form from O₂ at 1000 K and 1 bar (−1.10 eV for O), so the growth that needs the least of that gas is taken, whether or not it is the best.", "At a charge of −1 the defect can capture a hole from the valence-band top, which frees 2.40 eV. The atoms then move, by 1.8 amu^½ Å in mass-weighted distance, and give 1.09 eV to phonons, so the emission peaks at 1.31 eV. Of that relaxation, 0.34 eV is the correction for the cell's size, mostly for the ions' polarisation beyond it. The motion and its forces are only those within the cell. By the forces that set off that motion, the phonons' mean energy is 60 meV, and so the Huang–Rhys factor is 18. That makes the band 0.60 eV wide at half its height in the cold, and 0.66 eV at 300 K. The two states' parabolas cross 0.39 eV up, which is the classical barrier to capture without light. Any error in HSE06's gap passes into these energies. Stiff modes rule the phonons' mean energy, so the Huang–Rhys factor is a lower bound. The hole is taken from its band's edge, though by this method it first traps itself in this crystal, by 0.70 eV, which would lower the zero-phonon line by as much. In our tests in GaN, this method's emission peaks were 0.15 to 0.9 eV too low.", "At a charge of +1, but for the move of the valence-band top to HSE06's, holes are bound hardly more deeply than in the perfect crystal, if at all, and may lie on the host. So that charge isn't counted. Whether a charge more positive than 0 is stable isn't known, since that turns on an energy that this method can't give.", "These numbers aren't settled, and are only for information. With the Fermi level at the valence-band top, the formation energy came out at 4.17 eV at a charge of +1. Counted from the valence-band top, the runs put the level (+1/0) at 0.13 eV.", "Only the nearest neighbours are listed, so longer bonds may be left out. HSE06 often makes so wide a gap too narrow, by a few tenths of an eV or, in the widest, by over 2 eV, so levels may lie further from one edge or both than is given, and one just inside the true gap may be missed. The edges' error also passes into the formation energies of charged states, and of those with a shallow or localised carrier."]}, "run_times": {"this_property": ["Our DFT code, r²SCAN single point (12 atoms, 72 k-points): 8 s on 4 vCPUs (Intel Xeon Platinum 8488C).", "Our DFT code, HSE06 single point with band energies (12 atoms, 72 k-points, bands at 1 k-point): 50 s on 16 vCPUs (Intel Xeon).", "Our DFT code, r²SCAN single point with band energies (12 atoms, 160 k-points, bands at 4 k-points): 12 s on 4 vCPUs (Intel Xeon).", "Our DFT code, r²SCAN DFPT Γ-point phonons, permittivity and Born charges with their ground state (12 atoms, 108 k-points, further k-points of its own for the field's response): 76 s on 4 vCPUs (AMD EPYC).", "pydefect, finite-size charge corrections, 11 runs: 2 to 3 s each on 4 vCPUs, summing to 29 s.", "Its runs, timed or not, include those on the perfect crystal, and any on an element, but not those behind its hull of competing phases."]}}